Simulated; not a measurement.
{"material": "Pb(111) on N-ended TaN(11−21) (ε-TaN structure)", "family": "metal films on conducting carbides and nitrides", "design": {"metal": "Pb(111)", "substrate": "epsilon-TaN(11-21):N"}, "interface": "Pb(111) on N-ended TaN(11−21) (ε-TaN structure)", "metal_structure": "fcc", "model": "A clean film on a clean face, at 0 K. It is strained to a common cell with at least six of its atoms to a layer, and never to a smaller one or a multiple of that, even where the two lattices match, so it usually meets the face at many different sites. The work of adhesion is the work to part them, or twice the metal's surface energy if that is less. The contact angle follows from it by the Young–Dupré equation.", "method": "r²SCAN+rVV10 with PAW at 450 eV, in the DFT code. The learned potential PET-MAD searched for the face's reconstruction and the film's placing, and DFT relaxed the lowest that it found, with the ceramic's lower half held and the film's outer layers rigid. There is no dipole correction. Each material's crystal and surface energy, and an insulator's band edges, were calculated once beforehand, and aren't among this design's timed runs.", "check_against_measurements": {"summary": "The work of adhesion was compared with published wetting, mostly read at second hand (Samsonov 1980, Xiao 1996, Nicholas 1998, Frage 2002, and others). Nearly all is of liquid drops, whose works were divided by 0.78, the median ratio of the liquids' measured tensions to the calculated surface energies. Only six pairs on these crystals were scored, too few for a verdict. Changes between Ag, Cu, Co and Ni on TiN were 0.89 J/m² off, against 1.68 for predicting none. The one change of substrate was 2.7 J/m² off, against a single doubtful angle for Co on ZrN, so the least change is supported only for a change of metal. On TiN and TiC, Ag, Cu, Co and Sn came out 0.5 to 1.2 J/m² too high. Pairs that reacted in the laboratory or were disputed were left out, though some are allowed here, such as Co on TiC. The angle was not scored, and the height is unchecked. Those six are all on the rock salt structure. Two that were found later, Cu on Mo₂C and Ag on Ti₂SnC, were missed by 0.1 and 0.2 J/m². The second was calculated to wet fully, so its value is just twice silver's surface energy. The other structures are unchecked, as are films of Sb, Bi and compounds.", "properties": {"work of adhesion": {"bar": "missed, with an error in a change of 1.30 J/m² where at most 0.45 was allowed, on 4 independent changes where 8 were needed", "least_change_taken_as_resolved": "1.5 J/m²"}}}, "warnings": ["This face's ending names its highest atoms, or an ionic crystal's highest cation, which needn't make up its whole outer plane."], "work_of_adhesion_J_per_m2": 0.93, "work_to_part_J_per_m2": 1.14, "work_to_part_before_sides_relax_J_per_m2": 1.68, "work_to_part_by_PET_MAD_J_per_m2": 0.8, "given_back_as_sides_relax_J_per_m2": {"film": 0.32, "ceramic": 0.22}, "contact_angle_degrees": 0, "metal_surface_energy_J_per_m2": 0.47, "ceramic_surface_energy_mean_of_both_faces_J_per_m2": 3.29, "first_layer_above_highest_ceramic_atom_angstrom": 2.06, "first_layer_to_nearest_ceramic_atom": {"Pb–Ta": {"least_angstrom": 2.98, "mean_angstrom": 3.18, "film_atoms": 10, "film_atoms_near_the_least": 8, "near_means_within_angstrom": 0.35}, "Pb–N": {"least_angstrom": 2.57, "mean_angstrom": 2.96, "film_atoms": 10, "film_atoms_near_the_least": 5, "near_means_within_angstrom": 0.35}}, "in_the_top_angstrom_of_a_cell_of_the_bare_face": "2 N and 1 Ta", "area_angstrom2": 105.0, "film_principal_strains": [0.032, -0.0425], "angle_as_laid_between_film_shortest_in_plane_bond_and_face_shortest_repeat_degrees": 0.0, "k_mesh": [3, 2, 1], "crystals": ["TaN is indexed in P-62m, with a = 5.189 Å, c = 2.904 Å, as DFT relaxed it. It started from the Crystallography Open Database's entry 2106407, which PET-MAD relaxed first."], "structure_relaxed_by_PET_MAD": {"cell_angstrom": [[6.792, 5.886, 0.0], [-4.255, 11.772, 0.0], [0.0, 0.0, 30.644]], "elements": ["Ta", "Ta", "Ta", "N", "N", "N", "N", "N", "N", "N", "N", "N", "Ta", "Ta", "Ta", "Ta", "Ta", "Ta", "Ta", "Ta", "Ta", "N", "N", "N", "N", "N", "N", "N", "N", "N", "Ta", "Ta", "Ta", "Ta", "Ta", "Ta", "Ta", "Ta", "Ta", "N", "N", "N", "N", "N", "N", "N", "N", "N", "Ta", "Ta", "Ta", "Ta", "Ta", "Ta", "Ta", "Ta", "Ta", "N", "N", "N", "N", "N", "N", "N", "N", "N", "Ta", "Ta", "Ta", "Ta", "Ta", "Ta", "Ta", "Ta", "Ta", "N", "N", "N", "N", "N", "N", "N", "N", "N", "Ta", "Ta", "Ta", "Ta", "Ta", "Ta", "Pb", "Pb", "Pb", "Pb", "Pb", "Pb", "Pb", "Pb", "Pb", "Pb", "Pb", "Pb", "Pb", "Pb", "Pb", "Pb", "Pb", "Pb", "Pb", "Pb", "Pb", "Pb", "Pb", "Pb", "Pb", "Pb", "Pb", "Pb", "Pb", "Pb", "Pb", "Pb", "Pb", "Pb", "Pb", "Pb", "Pb", "Pb", "Pb", "Pb"], "positions_angstrom": [[-0.007, 7.352, 13.738], [0.693, 13.139, 13.658], [5.901, 7.28, 13.811], [-2.997, 10.058, 13.561], [2.054, 4.252, 13.596], [2.934, 10.171, 13.624], [0.413, 15.014, 14.076], [-1.407, 3.227, 14.0], [0.335, 9.044, 14.662], [-0.566, 11.608, 13.255], [4.554, 5.934, 13.284], [-1.422, 5.963, 13.3], [0.95, 10.122, 13.135], [1.809, 16.037, 13.06], [0.073, 4.322, 13.105], [3.346, 12.064, 13.089], [-2.575, 12.029, 13.04], [2.505, 6.13, 13.096], [-2.021, 9.134, 12.127], [3.104, 3.218, 12.26], [3.944, 9.141, 12.24], [0.782, 5.942, 11.766], [1.636, 11.865, 11.78], [6.744, 5.936, 11.754], [-0.226, 9.791, 11.344], [0.596, 15.68, 11.343], [-1.083, 3.902, 11.353], [3.902, 13.345, 11.413], [-2.029, 13.346, 11.413], [3.081, 7.472, 11.436], [1.007, 8.001, 11.16], [1.845, 13.889, 11.13], [0.162, 2.106, 11.152], [-1.276, 6.04, 11.147], [-0.417, 11.906, 11.125], [4.683, 6.044, 11.148], [-3.391, 10.775, 10.214], [1.7, 4.898, 10.222], [2.544, 10.789, 10.232], [-0.616, 7.573, 9.768], [0.229, 13.459, 9.768], [5.33, 7.573, 9.768], [-1.631, 11.439, 9.424], [3.47, 5.553, 9.424], [4.315, 11.439, 9.424], [2.493, 15.014, 9.424], [0.802, 3.241, 9.424], [1.648, 9.128, 9.424], [-2.7, 7.691, 9.216], [-1.855, 13.577, 9.216], [3.246, 7.691, 9.216], [-0.436, 9.653, 9.216], [0.409, 15.539, 9.216], [-1.282, 3.767, 9.216], [0.267, 6.555, 8.24], [1.113, 12.441, 8.24], [6.214, 6.555, 8.24], [-2.008, 9.183, 7.776], [3.093, 3.297, 7.776], [3.938, 9.183, 7.776], [2.9, 13.083, 7.514], [1.209, 1.311, 7.514], [2.055, 7.197, 7.514], [0.223, 10.76, 7.514], [5.324, 4.874, 7.514], [-0.622, 4.874, 7.514], [2.683, 15.224, 7.27], [0.992, 3.452, 7.27], [1.837, 9.338, 7.27], [-1.865, 11.279, 7.268], [3.236, 5.393, 7.268], [4.081, 11.279, 7.268], [-1.084, 8.114, 6.273], [-0.238, 14.0, 6.273], [4.863, 8.114, 6.273], [-3.497, 10.895, 5.946], [1.604, 5.009, 5.946], [2.45, 10.895, 5.946], [0.676, 8.833, 5.5], [1.521, 14.719, 5.5], [-0.17, 2.947, 5.5], [-2.049, 6.472, 5.503], [-1.203, 12.358, 5.503], [3.898, 6.472, 5.503], [2.627, 12.909, 5.502], [0.936, 1.137, 5.502], [1.782, 7.023, 5.502], [0.432, 11.007, 5.502], [5.533, 5.121, 5.502], [-0.413, 5.121, 5.502], [2.32, 7.478, 15.887], [0.57, 4.846, 16.397], [5.703, 7.232, 16.826], [4.17, 4.273, 16.208], [-0.023, 10.626, 16.459], [-1.509, 7.492, 16.538], [4.011, 10.168, 15.9], [-2.357, 13.65, 15.504], [3.45, 16.357, 16.03], [2.18, 13.03, 16.201], [4.013, 8.315, 19.42], [2.405, 5.351, 19.268], [0.88, 2.373, 19.336], [5.973, 5.227, 19.369], [2.112, 11.22, 19.176], [0.528, 8.305, 19.095], [5.635, 11.23, 19.275], [0.146, 14.083, 19.088], [-1.555, 11.237, 19.482], [3.694, 14.167, 19.424], [5.936, 9.071, 22.284], [4.323, 6.128, 22.284], [2.711, 3.185, 22.284], [1.099, 0.242, 22.284], [3.98, 12.014, 22.284], [2.368, 9.071, 22.284], [0.756, 6.128, 22.284], [2.024, 14.957, 22.284], [0.412, 12.014, 22.284], [-1.2, 9.071, 22.284], [2.482, 7.109, 25.144], [0.87, 4.166, 25.144], [6.05, 7.109, 25.144], [4.438, 4.166, 25.144], [0.526, 10.052, 25.144], [-1.086, 7.109, 25.144], [4.094, 10.052, 25.144], [-1.43, 12.995, 25.144], [3.75, 15.938, 25.144], [2.138, 12.995, 25.144]]}, "structure_relaxed_by_DFT": {"cell_angstrom": [[6.792, 5.886, 0.0], [-4.255, 11.772, 0.0], [0.0, 0.0, 30.644]], "elements": ["Ta", "Ta", "Ta", "N", "N", "N", "N", "N", "N", "N", "N", "N", "Ta", "Ta", "Ta", "Ta", "Ta", "Ta", "Ta", "Ta", "Ta", "N", "N", "N", "N", "N", "N", "N", "N", "N", "Ta", "Ta", "Ta", "Ta", "Ta", "Ta", "Ta", "Ta", "Ta", "N", "N", "N", "N", "N", "N", "N", "N", "N", "Ta", "Ta", "Ta", "Ta", "Ta", "Ta", "Ta", "Ta", "Ta", "N", "N", "N", "N", "N", "N", "N", "N", "N", "Ta", "Ta", "Ta", "Ta", "Ta", "Ta", "Ta", "Ta", "Ta", "N", "N", "N", "N", "N", "N", "N", "N", "N", "Ta", "Ta", "Ta", "Ta", "Ta", "Ta", "Pb", "Pb", "Pb", "Pb", "Pb", "Pb", "Pb", "Pb", "Pb", "Pb", "Pb", "Pb", "Pb", "Pb", "Pb", "Pb", "Pb", "Pb", "Pb", "Pb", "Pb", "Pb", "Pb", "Pb", "Pb", "Pb", "Pb", "Pb", "Pb", "Pb", "Pb", "Pb", "Pb", "Pb", "Pb", "Pb", "Pb", "Pb", "Pb", "Pb"], "positions_angstrom": [[-0.087, 7.255, 13.689], [0.651, 13.162, 13.753], [5.669, 7.259, 14.042], [-3.022, 10.181, 13.571], [2.08, 4.271, 13.594], [2.896, 10.176, 13.605], [0.384, 15.065, 14.048], [-1.373, 3.296, 13.983], [-0.44, 9.119, 14.051], [-0.602, 11.708, 13.187], [4.584, 5.836, 13.198], [-1.417, 5.854, 13.241], [0.905, 10.168, 13.066], [1.79, 16.058, 13.046], [0.086, 4.248, 13.064], [3.298, 12.059, 13.102], [-2.677, 12.108, 13.067], [2.52, 6.175, 13.105], [-1.978, 9.137, 12.245], [3.112, 3.238, 12.248], [3.961, 9.117, 12.27], [0.81, 5.965, 11.799], [1.652, 11.849, 11.757], [6.785, 5.934, 11.679], [-0.242, 9.792, 11.319], [0.602, 15.674, 11.318], [-1.09, 3.895, 11.328], [3.923, 13.369, 11.41], [-2.026, 13.37, 11.384], [3.088, 7.473, 11.403], [1.015, 7.988, 11.131], [1.855, 13.874, 11.135], [0.162, 2.098, 11.131], [-1.27, 6.041, 11.145], [-0.422, 11.936, 11.132], [4.705, 6.052, 11.131], [-3.395, 10.773, 10.186], [1.69, 4.906, 10.225], [2.538, 10.787, 10.215], [-0.616, 7.573, 9.768], [0.229, 13.459, 9.768], [5.33, 7.573, 9.768], [-1.631, 11.439, 9.424], [3.47, 5.553, 9.424], [4.315, 11.439, 9.424], [2.493, 15.014, 9.424], [0.802, 3.241, 9.424], [1.648, 9.128, 9.424], [-2.7, 7.691, 9.216], [-1.855, 13.577, 9.216], [3.246, 7.691, 9.216], [-0.436, 9.653, 9.216], [0.409, 15.539, 9.216], [-1.282, 3.767, 9.216], [0.267, 6.555, 8.24], [1.113, 12.441, 8.24], [6.214, 6.555, 8.24], [-2.008, 9.183, 7.776], [3.093, 3.297, 7.776], [3.938, 9.183, 7.776], [2.9, 13.083, 7.514], [1.209, 1.311, 7.514], [2.055, 7.197, 7.514], [0.223, 10.76, 7.514], [5.324, 4.874, 7.514], [-0.622, 4.874, 7.514], [2.683, 15.224, 7.27], [0.992, 3.452, 7.27], [1.837, 9.338, 7.27], [-1.865, 11.279, 7.268], [3.236, 5.393, 7.268], [4.081, 11.279, 7.268], [-1.084, 8.114, 6.273], [-0.238, 14.0, 6.273], [4.863, 8.114, 6.273], [-3.497, 10.895, 5.946], [1.604, 5.009, 5.946], [2.45, 10.895, 5.946], [0.676, 8.833, 5.5], [1.521, 14.719, 5.5], [-0.17, 2.947, 5.5], [-2.049, 6.472, 5.503], [-1.203, 12.358, 5.503], [3.898, 6.472, 5.503], [2.627, 12.909, 5.502], [0.936, 1.137, 5.502], [1.782, 7.023, 5.502], [0.432, 11.007, 5.502], [5.533, 5.121, 5.502], [-0.413, 5.121, 5.502], [2.72, 7.958, 15.537], [0.753, 5.475, 16.265], [5.975, 7.938, 16.926], [4.313, 4.826, 16.088], [0.31, 11.537, 16.355], [-0.848, 8.433, 16.542], [4.309, 10.736, 16.056], [-2.119, 13.944, 15.49], [3.366, 16.832, 16.083], [2.881, 13.599, 15.813], [4.153, 9.046, 19.349], [2.685, 6.03, 19.086], [1.198, 3.075, 19.313], [6.192, 5.897, 19.325], [2.408, 11.912, 18.799], [0.75, 9.018, 19.424], [5.955, 11.913, 19.184], [0.362, 14.785, 18.861], [-1.21, 11.918, 19.171], [3.867, 14.783, 19.343], [6.139, 9.841, 22.112], [4.527, 6.898, 22.112], [2.915, 3.955, 22.112], [1.303, 1.012, 22.112], [4.183, 12.784, 22.112], [2.571, 9.841, 22.112], [0.959, 6.898, 22.112], [2.227, 15.727, 22.112], [0.615, 12.784, 22.112], [-0.997, 9.841, 22.112], [2.686, 7.879, 24.973], [1.074, 4.936, 24.973], [6.253, 7.879, 24.973], [4.641, 4.936, 24.973], [0.73, 10.822, 24.973], [-0.882, 7.879, 24.973], [4.298, 10.822, 24.973], [-1.226, 13.765, 24.973], [3.954, 16.708, 24.973], [2.342, 13.765, 24.973]]}, "work_of_adhesion_is_capped": "The calculated work to part is larger than the metal's own work of cohesion, so the work of adhesion is the latter. The work to part is the interface's, and a margin of under about 0.1 J/m² doesn't settle which would break first.", "run_times": ["search of a film's placings with PET-MAD (130 atoms): 170 s on 16 vCPUs (AMD EPYC).", "r²SCAN+rVV10 relaxation of a slab, 5 runs (40 to 130 atoms): 38 to 1,435 s each on 16 vCPUs (AMD EPYC, Intel Xeon)."]}